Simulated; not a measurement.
{"formula": "Sc11Ni4Zn9", "space_group": "Cmmm", "property": "orbital make-up of the electronic states", "method": {"name": "r²SCAN, with Löwdin's projections of the states", "program": "our DFT code", "known_error": "In our tests on 61 crystals, our DFT code and VASP agreed within 0.05 eV on a centre and 1 point on a share nine times in ten, but another choice of orbitals often changes a share by 10 to 60% of itself, and typically moves a centre by 0.1 eV, or by 0.3 for an early metal's d and 0.7 for a metal's p."}, "notes": ["Our DFT code projects the states on free atoms' orbitals, made orthogonal by Löwdin's method, and our own script averages over energy, so counts and shares are approximate.", "A shell's centre is the mean energy of the middle 80% of its filled states, over all its element's atoms, and its marks are the means around their 10% and 90% points. Its count includes its share of the bonds, so a formally empty shell has one too.", "In our tests against measurement (in arXiv:1505.05245 and arXiv:2007.11150), r²SCAN put the d states of Zn and Cd 1.6 to 3.2 eV too high.", "Energies are from the Fermi level, and states are counted down to −12 eV, or −17 for Sc 3d and Zn 3d. A shell may have gaps between its marks, so its centre is a mean and needn't be a level. Weight in a distant band can pull a mark far out, and the centre too.", "Densities of states are of both spins, and are converged to about 5%, except beside narrow peaks and in dips. Those at the Fermi level are averaged over about 0.1 eV, so beside a steep edge they take in its tail.", "The rest of the states lies in shells that aren't named, such as most elements' outer s, or in no orbital, as between the atoms. Most metals' empty p shells aren't projected on, so their neighbours' counts and shares take in part of that weight.", "The d shell of Sc is wide enough to take in part of the neighbours' states, so its weight in the filled states and at the Fermi level can be too high."], "values": {"filled_shells": {"Sc 3d": {"electrons_per_atom": 2.1, "centre_eV": -1.65, "lower_mark_eV": -4.3, "upper_mark_eV": -0.2}, "Ni 3d": {"electrons_per_atom": 8.9, "centre_eV": -2.18, "lower_mark_eV": -2.8, "upper_mark_eV": -1.4}, "Zn 3d": {"electrons_per_atom": 9.9, "centre_eV": -7.12, "lower_mark_eV": -7.3, "upper_mark_eV": -6.9}}, "states_at_the_fermi_level_per_eV_per_atom": 0.6, "mean_states_per_eV_per_atom_in_ranges_from_the_fermi_level": {"−1.5 to 0 eV": 0.66, "−0.3 to 0 eV": 0.73, "0 to 0.3 eV": 0.63, "0 to 1.5 eV": 0.65}, "shares_at_the_fermi_level_percent": {"Sc 3d": 61, "Ni 3d": 7, "Zn 3d": 1, "the rest": 31}, "states_at_the_fermi_level_per_eV_per_atom_of_its_element": {"Sc 3d": 0.81, "Ni 3d": 0.24, "Zn 3d": 0.012}}, "structure": {"cell": {"a": 13.132, "b": 19.696, "c": 3.21}, "sites": [["Sc", "2a", 0, 0, 0], ["Sc", "4g", 0.3022, 0, 0], ["Sc", "4i", 0, 0.1638, 0], ["Sc", "4i", 0, 0.3699, 0], ["Sc", "8p", 0.2427, 0.1705, 0], ["Ni", "8q", 0.1514, 0.3994, 0.5], ["Zn", "2c", 0.5, 0, 0.5], ["Zn", "8q", 0.1025, 0.2652, 0.5], ["Zn", "8q", 0.1463, 0.0701, 0.5]], "relaxed_in": "r²SCAN", "starting_structure": "a calculated one from the Alexandria database"}, "ground_state": {"method": "r²SCAN", "program": "our DFT code", "energy_above_hull_meV_per_atom": 5, "magnetic_order": "none"}, "notes_on_the_results": {"notes": ["Within 1.5 eV of the Fermi level the density of states, per eV and atom and averaged over about 0.1 eV, is highest (0.99) at the upper end of that range. Within 1.5 eV of the Fermi level it is lowest (0.45) at the lower end of that range."]}, "run_times": {"this_property": ["Our DFT code, r²SCAN single point with density of states (24 atoms, 176 k-points, 720-point k-mesh for the density of states): 98 s on 16 vCPUs (AMD EPYC)."]}}